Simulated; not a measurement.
{"formula": "Sr3Ru4Ge4", "space_group": "I-43m", "property": "Mössbauer parameters", "of": {"nucleus": "99Ru"}, "method": {"name": "r²SCAN", "program": "dft", "known_error": "In our tests its isomer shifts missed 11 measured ones by 0.06 mm/s on average, of a range of 1.9."}, "notes": ["The parameters are for atoms at rest. Velocities are for the γ ray of 89.4 keV. The coupling is eQVzz, for the excited level's tabulated quadrupole moment Q of +231 mb (Stone, IAEA, INDC(NDS)-0833, 2021).", "The isomer shift is against Ru metal, from the density at the nucleus by a straight line that is fitted to the measured shifts of 11 sites. Four of those are complex ions, which we calculated in salts of our own choice. We haven't compared this nucleus's calculated couplings with measured ones."], "structure": {"cell": {"a": 7.705}, "sites": [["Sr", "6b", 0, 0.5, 0.5], ["Ru", "8c", 0.1294, 0.1294, 0.1294], ["Ge", "8c", 0.3142, 0.3142, 0.3142]], "relaxed_in": "r²SCAN", "starting_structure": "a calculated one, made by putting other elements into a structure from the Materials Project or the Crystallography Open Database and relaxing it with the learned potential PET-OMat"}, "values": {"sites": {"Ru": {"isomer_shift_mm_per_s": -0.41, "quadrupole_coupling_mm_per_s": -0.28, "Vzz_1e21_V_per_m2": -3.67, "asymmetry": 0, "Vzz_axis": "along ⟨111⟩ (towards a neighbouring Ge)"}}}, "ground_state": {"method": "r²SCAN", "program": "dft", "energy_above_hull_meV_per_atom": 29, "magnetic_order": "none"}, "notes_on_the_results": {"notes": ["By Löwdin's projections, Ru's d orbitals hold 7.48 electrons, and dxy + dx²−y² − (dxz + dyz)/2 − dz² is +0.12, with z along the axis of Vzz. These counts move charge from anions to cations, so they compare only between sites with like neighbours, and to about 0.03 electron. A positive imbalance makes Vzz more positive, but uneven p orbitals, which aren't counted, often outweigh it."]}, "run_times": {"this_property": ["r²SCAN single point with electric field gradients, 2 runs (11 atoms): 19 s (8×8×8 k-mesh) and 26 s (10×10×10 k-mesh) on 4 vCPUs (AMD EPYC).", "r²SCAN single point (11 atoms, 8×8×8 k-mesh): 28 s on 4 vCPUs (AMD EPYC).", "Together these used 4.9 vCPU-minutes."]}}